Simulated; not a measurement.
{"formula": "TiPd5Al2", "space_group": "I4/mmm", "property": "orbital make-up of the electronic states", "method": {"name": "r²SCAN, with Löwdin's projections of the states", "program": "our DFT code", "known_error": "In our tests on 61 crystals, our DFT code and VASP agreed within 0.05 eV on a centre and 1 point on a share nine times in ten, but another choice of orbitals often changes a share by 10 to 60% of itself, and typically moves a centre by 0.1 eV, or by 0.3 for an early metal's d and 0.7 for a metal's p."}, "notes": ["Our DFT code projects the states on free atoms' orbitals, made orthogonal by Löwdin's method, and our own script averages over energy, so counts and shares are approximate.", "A shell's centre is the mean energy of the middle 80% of its filled states, over all its element's atoms, and its marks are the means around their 10% and 90% points. Its count includes its share of the bonds, so a formally empty shell has one too.", "Energies are from the Fermi level, and states are counted down to −12 eV, or −17 for Ti 3d and Al 3p. A shell may have gaps between its marks, so its centre is a mean and needn't be a level. Weight in a distant band can pull a mark far out, and the centre too.", "Densities of states are of both spins, and are converged to about 5%, except beside narrow peaks and in dips. Those at the Fermi level are averaged over about 0.1 eV, so beside a steep edge they take in its tail.", "The rest of the states lies in shells that aren't named, such as most elements' outer s, or in no orbital, as between the atoms. Most metals' empty p shells aren't projected on, so their neighbours' counts and shares take in part of that weight."], "values": {"filled_shells": {"Ti 3d": {"electrons_per_atom": 2.6, "centre_eV": -2.64, "lower_mark_eV": -5.3, "upper_mark_eV": -0.5}, "Pd 4d": {"electrons_per_atom": 9.3, "centre_eV": -3.88, "lower_mark_eV": -5.7, "upper_mark_eV": -2.0}, "Al 3p": {"electrons_per_atom": 2.2, "centre_eV": -4.46, "lower_mark_eV": -8.0, "upper_mark_eV": -0.9}}, "states_at_the_fermi_level_per_eV_per_atom": 0.35, "mean_states_per_eV_per_atom_in_ranges_from_the_fermi_level": {"−1.5 to 0 eV": 0.38, "−0.3 to 0 eV": 0.27, "0 to 0.3 eV": 0.49, "0 to 1.5 eV": 0.8}, "shares_at_the_fermi_level_percent": {"Pd 4d": 31, "Ti 3d": 30, "Al 3p": 24, "the rest": 14}, "states_at_the_fermi_level_per_eV_per_atom_of_its_element": {"Ti 3d": 0.84, "Pd 4d": 0.18, "Al 3p": 0.34}}, "structure": {"cell": {"a": 3.998, "c": 14.471}, "sites": [["Ti", "2a", 0, 0, 0], ["Pd", "2b", 0, 0, 0.5], ["Pd", "8g", 0, 0.5, 0.1338], ["Al", "4e", 0, 0, 0.2533]], "relaxed_in": "r²SCAN", "starting_structure": "a calculated one, made by putting other elements into a structure from the Materials Project or the Crystallography Open Database and relaxing it with the learned potential PET-OMat"}, "ground_state": {"method": "r²SCAN", "program": "our DFT code", "energy_above_hull_meV_per_atom": 5, "magnetic_order": "none"}, "notes_on_the_results": {"notes": ["Within 1.5 eV of the Fermi level the density of states, per eV and atom and averaged over about 0.1 eV, is highest (1.47) at +0.70 eV. It stays above half of that from +0.28 to +0.97 eV. Within 1.5 eV of the Fermi level it is lowest (0.23) at −0.35 eV."]}, "run_times": {"this_property": ["Our DFT code, r²SCAN single point with density of states (8 atoms, 9×9×9 k-mesh, 17×17×17 k-mesh for the density of states): 17 s on 16 vCPUs (AMD EPYC)."]}}